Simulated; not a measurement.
{"subject": "Diffusion of one H adatom on Fe(100)", "series": ["Adatoms on Fe(100), in which the adatom changes", "H adatoms on metals' bcc (100) faces, in which the substrate's metal changes"], "method": {"RPBE": "Plane-wave PAW in the DFT code, with a cutoff of 510 eV (the middle of a smooth one), 3 × 3 k-points centred on Γ, Gaussian smearing of 0.15 eV extrapolated to zero, and a dipole correction. Spin is collinear, with a free moment. Each site and saddle is converged to 0.03 eV/Å on DFT's own forces, and each saddle's DFT curvature along its path is negative or nearly zero, unless a doubt says otherwise. Forces had an SCF tolerance of 1e-6 eV an atom, which is looser than the default. Each energy had the default, and the program's search for lower electronic states. In a magnetic slab that search keeps the order of the slab's moments.", "r²SCAN+rVV10": "Converged in the same way at its own lattice constant (-0.2%), with a cutoff of 510 eV. RPBE's points didn't give its barriers, so it had a search of its own, from those paths.", "search": "The learned potential PET-OMat-S v1.0.0, corrected to this case's 22 RPBE points, proposed the structures. From 5 unlike places it found 3 sites and traced 5 paths between sites. Exchange with the surface's atoms isn't covered. Every energy here is DFT's, but which sites a saddle joins, and the stability of each point in other directions, rest on that corrected potential.", "left_out": "The energies have no zero-point or thermal part, and no spin–orbit coupling. The cell is neutral, and the surface has no defects but those named."}, "known_errors": ["Against 87 measured barriers on flat faces, mostly of metals, r²SCAN+rVV10's median error is 26% (0.08 eV), more often too high than too low, which misses our mark of 20%. Between cases that share an adatom or a substrate and differ by over 0.1 eV, it has the right order in 169 of 186 pairs, with a mean error of 47% of the mean difference. The measurements have errors too, and those of different laboratories sometimes differ severalfold. On the 67 that all three have, the median errors are 25% in r²SCAN+rVV10, 26% in PBEsol and 19% in RPBE.", "Against 26 measured adsorption energies of metal atoms, nearly all on metals, r²SCAN+rVV10's median error is 26% (0.53 eV; always guessing the measured median gives 15%), and it binds too strongly in 21. That misses our mark of 10%.", "A harder search from other starts, begun on another potential, was made for 24 random cases of this sort. It changed none of 31 barriers by over 0.03 eV, and 2 more had a value in only one of the searches. Rearranged structures are only met by chance, and it met one over 0.1 eV below the usual search's lowest in 1 of those cases. In one its lowest site was 1.6 eV (20%) higher.", "In 15 random cases on flat metals, two more layers with a finer k-mesh and more vacuum changed barriers by a mean of 0.01 eV (2% of their mean size) and at most 0.03 eV, and adsorption energies by a mean of 0.04 eV (1% or less of their mean size) and at most 0.14 eV. In 1 case the larger cell gave no barrier. In one more the two cells' lowest sites were unlike structures, 2.8 eV apart.", "In 11 random cases on flat metals, a wider cell changed barriers by a mean of 0.01 eV (3% of their mean size) and at most 0.07 eV, and adsorption energies by a mean of 0.04 eV (1% of their mean size) and at most 0.11 eV. In one more the two cells' lowest sites were unlike structures, 1.1 eV apart."], "meanings": "An adsorption energy is from the clean slab and the free atom, and is negative where the atom binds. A barrier for hopping is the highest saddle on the lowest route that was found from the adatom's lowest site to a copy of it, less that site's energy. A structure counts as rearranged, and not as a site, if an atom of the slab has left its place, or if the adatom lies over 2 Å below where it would touch the slab from above (by covalent radii).", "energies_eV": {"barrier for hopping, in the easiest direction": {"RPBE": 0.079, "r²SCAN+rVV10": 0.135}, "adsorption energy": {"RPBE": -2.533, "r²SCAN+rVV10": -2.696}}, "rates_per_second": {"about": "At 25, 100, 250 and 400 °C, for crossing one copy of that saddle from the site that its barrier counts from, by transition-state theory with no tunnelling or recrossing. Every method takes RPBE's prefactors, which treat the adatom alone, on a held slab, as a quantum harmonic oscillator. The prefactors haven't been checked against measurements, and an error of 0.1 eV in a barrier changes a rate 49-fold at 25 °C and 5.6-fold at 400 °C.", "hopping, in the easiest direction": {"prefactor": "4.1e13, 3.2e13, 2.4e13, 2.2e13 (from vibrations of 9.3, 31.8 and 34.7 THz at the site, and 18.3 and 31.6 THz across the saddle)", "RPBE": "1.9e12, 2.7e12, 4.2e12, 5.6e12", "r²SCAN+rVV10": "2.1e11, 4.7e11, 1.2e12, 2.1e12"}}, "routes_in_RPBE": {"barrier for hopping, in the easiest direction": "Routes of this height span the whole plane. On the corrected potential one of them has 4 moves, of 1.4, 0.4, 0.4 and 1.4 Å, and advances by (2.9, 0.0) Å."}, "sites_and_saddles_in_RPBE": {"lowest site": {"place": "a bridge", "nearest_neighbours_A": "2 Fe at 1.72", "height_over_the_clean_slab's_outermost_atom_A": 1.23, "most_displaced_atom_of_the_slab": "Fe, by 0.17 Å", "adatom's_Bader_charge_e": -0.41, "adatom's_Hirshfeld_moment_muB_along_the_top_layer's": 0.0, "change_in_the_work_function_eV": 0.08, "atoms_around_the_adatom_A": "H 0.00 0.00 0.00; Fe 1.28 0.00 -1.15; Fe -1.29 0.00 -1.15; Fe 0.00 1.44 -2.68; Fe 0.00 -1.45 -2.68; Fe 1.43 2.82 -1.23; Fe 1.43 -2.83 -1.24; Fe -1.44 2.83 -1.24; Fe -1.44 -2.84 -1.24; Fe 2.84 1.42 -2.64; Fe 2.84 -1.42 -2.65; Fe -2.85 1.42 -2.64; Fe -2.85 -1.42 -2.64"}, "saddle of the hop": {"energy_over_the_lowest_site_eV": 0.079, "place": "0.5 Å from a fourfold hollow", "nearest_neighbours_A": "1 Fe at 1.74, 1 Fe at 1.87", "height_over_the_clean_slab's_outermost_atom_A": 0.95, "most_displaced_atom_of_the_slab": "Fe, by 0.27 Å", "adatom's_Bader_charge_e": -0.41, "adatom's_Hirshfeld_moment_muB_along_the_top_layer's": 0.01, "change_in_the_work_function_eV": 0.03, "adatom's_rough_share_of_the_motion_along_the_path": 0.88, "atoms_around_the_adatom_A": "H 0.00 0.00 0.00; Fe 1.17 -0.96 -0.86; Fe -1.40 -0.88 -0.87; Fe 1.11 1.64 -0.88; Fe -0.20 0.43 -2.47; Fe -1.64 1.85 -0.94; Fe -0.20 -2.42 -2.39; Fe 2.64 0.41 -2.39; Fe -3.04 0.42 -2.38; Fe -0.20 3.26 -2.37; Fe 1.23 -3.81 -0.96; Fe 1.24 -1.02 -3.87"}, "other site 1": {"energy_over_the_lowest_site_eV": 0.052, "place": "0.3 Å from a fourfold hollow", "nearest_neighbours_A": "1 Fe at 1.77, 2 Fe at 1.92", "height_over_the_clean_slab's_outermost_atom_A": 0.38, "most_displaced_atom_of_the_slab": "Fe, by 0.09 Å", "adatom's_Bader_charge_e": -0.43, "adatom's_Hirshfeld_moment_muB_along_the_top_layer's": 0.02, "change_in_the_work_function_eV": -0.01, "atoms_around_the_adatom_A": "H 0.00 0.00 0.00; Fe 0.00 0.28 -1.74; Fe 1.43 -1.23 -0.39; Fe -1.43 -1.23 -0.39; Fe 1.50 1.77 -0.40; Fe -1.50 1.77 -0.40; Fe 0.00 -2.61 -1.81; Fe -2.87 0.28 -1.80; Fe 2.87 0.28 -1.80; Fe 0.00 3.15 -1.79; Fe -1.42 -1.14 -3.27; Fe 1.43 -1.14 -3.27; Fe -1.42 1.71 -3.27; Fe 1.43 1.71 -3.27"}}, "in_the_other_searches": {"r²SCAN+rVV10": {"lowest site": {"place": "a fourfold hollow", "nearest_neighbours_A": "1 Fe at 1.73", "size_of_the_adatom's_moment_muB": 0.02}, "saddle of the easiest hop": {"place": "0.7 Å from a fourfold hollow", "nearest_neighbours_A": "2 Fe at 1.75", "size_of_the_adatom's_moment_muB": 0.01}}}, "clean_surface": {"work_function_eV": {"RPBE": 3.71, "r²SCAN+rVV10": 3.82}, "top_layer's_d_band_centre_from_the_Fermi_level_eV": {"RPBE": {"Fe": -1.15}}, "largest_Hirshfeld_moment_of_an_atom_muB": {"RPBE": 3.12, "r²SCAN+rVV10": 3.29}}, "free_atom": {"moment_muB": {"RPBE": 1.0, "r²SCAN+rVV10": 1.0}}, "run_times": ["r²SCAN+rVV10 relaxation of a bulk metal in the DFT code (1 atoms): 10 s on 8 vCPUs (AMD EPYC).", "r²SCAN+rVV10 relaxation of a clean slab (96 atoms): 678 s on 16 vCPUs (AMD EPYC).", "RPBE relaxation of a bulk metal in the DFT code (1 atoms): 7 s on 8 vCPUs (AMD EPYC).", "RPBE relaxation of a clean slab, 2 runs (96 atoms): 72 to 321 s each on 16 vCPUs (AMD EPYC).", "search for sites and paths on the learned potential PET-OMat-S v1.0.0 (97 atoms): 83 s on 8 vCPUs (Intel Xeon).", "RPBE single points that steer the search in the DFT code, 4 runs (97 atoms): 13 to 18 s each on one H100.", "search for sites and paths on the learned potential PET-OMat-S v1.0.0, corrected to the DFT points so far, 14 runs (97 atoms): 84 to 463 s each on 8 vCPUs (AMD EPYC, Intel Xeon).", "RPBE points that settle a minimum, and its search for lower states, in the DFT code, 3 runs (97 atoms): 32 to 46 s each on one H100.", "RPBE points that settle a saddle, and its search for lower states, in the DFT code, 3 runs (97 atoms): 41 to 71 s each on one H100.", "RPBE single point of a clean slab, with the search for lower states, in the DFT code (96 atoms): 450 s on 16 vCPUs (AMD EPYC).", "RPBE states of a free atom in the DFT code (1 atoms): 10 s on 8 vCPUs (AMD EPYC).", "RPBE single points for the adatom's vibrations in the DFT code, 2 runs (97 atoms): 35 to 38 s each on one H100.", "r²SCAN+rVV10 single point of a clean slab, with the search for lower states, in the DFT code (96 atoms): 722 s on 16 vCPUs (AMD EPYC).", "r²SCAN+rVV10 states of a free atom in the DFT code (1 atoms): 43 s on 8 vCPUs (AMD EPYC).", "r²SCAN+rVV10 points that settle a minimum, and its search for lower states, in the DFT code, 3 runs (97 atoms): 51 to 75 s each on one H100.", "r²SCAN+rVV10 points that settle a saddle, and its search for lower states, in the DFT code, 2 runs (97 atoms): 45 to 118 s each on one H100.", "r²SCAN+rVV10 single points that steer the search in the DFT code (97 atoms): 13 s on one H100."]}